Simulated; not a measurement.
{"title": "A matched pair for the selective deposition of Mo: MoCl₅, with aniline as the inhibitor, on Mo(110) and on Si₂N₂O", "precursor": "MoCl₅ [molybdenum pentachloride]", "inhibitor": "aniline", "co-reactant": "H₂ [hydrogen]", "series": ["Selective deposition: MoCl₅ [molybdenum pentachloride], after aniline, on two surfaces. The first is bare Mo(110), and the second is each member in turn"], "method": "Plane-wave PAW DFT, on periodic slabs. Learned potentials quenched any glass and proposed the poses and paths, and r²SCAN+rVV10 refined the lowest, so it gives the structures, bond lengths and charges. The other functionals' energies are single points on those structures, with hybrids only where the slab has a gap. A lower pose or path may exist, and only a few sorts of first reaction were searched. On a layer those were up to three sorts at what is left of the surface, and one attack on the inhibitor.", "known_errors": "Such calculations failed our test of whether they predict a measured selectivity. A kinetic rule, which we fixed beforehand, turned their energies into a call of growth on one surface, on the other, or with no selectivity. It was right for 22 of 50 published cases (44%), where always saying “no selectivity” is right for 25. Of the 25 selective cases it got 6 and had 3 backwards, and it called 9 of the other 25 selective. Where all the functionals agreed it was right for 19 of 38. On 24 further cases it got 11, as does that same guess. This tests the slabs, the energies and that rule together, and says nothing of any one energy's accuracy. The simpler comparisons of rates that are given here weren't tested themselves, and neither they nor the methods' agreement should be read as a forecast of whether or where a film grows. Each surface is one small, ideal patch, which is taken to stay as it is. A rate is that of the most reactive site that was found, however scarce, so a face with few such sites can seem as reactive as one with many. Steps, grain boundaries, dirt, later reactions, the precursor's decomposition in the gas and the growth of nuclei are left out, so a ratio of first steps' rates isn't a film's selectivity. This method's transition states missed our check against measurements: r²SCAN+rVV10 put 18 of 19, mostly of small molecules on silicon and metals, lower against the gas than experiments do, and was off by 0.38 eV on average (76% of their mean size, or 3.7 decades in a rate at 250 °C), and rev-vdW-DF2 by 0.30 eV (59%). A second check judged r²SCAN+rVV10's mean errors by pass marks that we fixed beforehand. Its measurements are mostly of small molecules, and its desorptions mostly of weakly bound ones, near 200 K. The 55 free-energy barriers to desorption from metals were 22% off, mostly too high, which passes, but is no better than guessing one value for all (rev-vdW-DF2 was 30% off, mostly too low, and misses). Without Au and Ag r²SCAN+rVV10's error is 32%, which would miss. The 31 on bare oxides and graphite were 18% off, which passes (rev-vdW-DF2 was 29% off, and misses). The 20 prefactors of desorption were 1.5 decades off, mostly too high, which only just passes, but is no better than guessing one value for all. The 16 free-energy barriers to a first reaction on metals were 26% off, mostly too low, which misses (rev-vdW-DF2 was 26% off, mostly too low, and misses). The 14 free-energy barriers to a layer's decomposition on metals were 51% off, mostly too high, which misses, and is no better than guessing one value for all (rev-vdW-DF2 was 50% off, and misses). The worst was four times too high, in a perfect layer that left its fragments no free site, and 3 more layers gave no value. The 10 chances that a precursor reacts at a collision were 4.2 decades off, too high in 8, which misses, and is no better than guessing one value for all (rev-vdW-DF2 was 4.0 decades off, too high in 8, and misses). About half of those references are our estimates from the dose that saturates a face, whereas the calculation is for its best site. The 12 chances that H₂ or CH₄ reacts at a collision with a metal were 1.6 decades off, too high in 12, which passes (rev-vdW-DF2 was 1.0 decades off, too high in 10, and passes). The 43 full layers' densities were 27% off, which misses. On metals the outcome was right for 42 of 43 molecules that react on heating, and 18 of 27 that leave whole, which misses. Another 5 of its slowest cases hadn't ended. No rate was checked for a precursor of Mo, Ru or Hf, on a native oxide, or for any precursor on a layer. The Si₂N₂O slab isn't in its lowest form. The values here count from the slab as it was prepared, unless they say otherwise.", "definitions": "Energies are electronic ones, in eV, with no zero-point term. A binding energy, a top and a reaction energy count from the surface and the molecule apart, and are negative where they lie lower. A reaction's top is its highest saddle, or what stands in for one, and its products may lie higher still. Its barrier is that top above the whole molecule's bound state, as it's given. No barrier was searched between that state and the gas or a path's start, so the desorption barrier is taken as the binding's size. A reaction's values are those of the site where its path was followed, and its product may lie lower at another. A table of the fastest reaction's rates takes each method's own fastest at each temperature. But on a layer each reaction's way in from the gas was followed too, and gives the top where it's the harder step. A layer's loss counts from the intact layer, with any co-reactant apart. It's that of one of the better-held molecules, so a weaker one may go sooner, and the last ones later. A method that has no value for it is given r²SCAN+rVV10's in the fates. Those and the uptakes are a freshly dosed layer's, before any co-reactant. A star marks what is bound to the surface, and ·H a molecule or ligand that has taken up a hydrogen.", "rates": {"about": "Rates are by transition-state theory, from each named method's energies on r²SCAN+rVV10's structures, with a value for each temperature. The spread is the range of the methods' logarithms. rev-vdW-DF2 and optB88-vdW are close kin, so their agreement shows little. Gases are ideal, with their translation, rigid rotation, symmetry number and spin. Calculated vibrations are r²SCAN+rVV10's harmonic ones, of the whole molecule and of the surface's light atoms that it engages. A small imaginary one counts as real, and any under 50 cm⁻¹ is raised to that. Vibrations from the clean face are r²SCAN+rVV10's harmonic ones for the same sort of state without the inhibitor, so they leave out any entropy that crowding takes. Estimated vibrations come from a rule of ours, which turns a gas's rigid motions into soft vibrations and is fitted to calculated ones, so their prefactors are only typical ones. On 919 calculated states, most of them outside that fit, it misses the free energy's thermal part by 12% on average (about 13-fold in a rate at 280 °C), and by far more with bulky ligands, so it's shifted to match a like calculated state where there is one. Every site is taken to cover 0.2 nm², to match the calculated one, to ignore its neighbours and to trap each molecule that strikes it while it's empty. Desorption follows from that by detailed balance. “At once” marks a constant over kT/h, about 10¹³ s⁻¹, where this theory fails and no spread is given. A reaction's rate is how fast an unreacted site is converted for good, if that were its only reaction. A product can fall back until its by-product leaves, or until a further step uses it up, which is assumed to take a second. Only the time that a site spends unreacted is counted, so a rate can exceed that step's. A reaction with no barrier, whose product lies below the bound molecule, is taken straight from the gas, with no wait as that molecule, so its rate is an upper limit. A layer's group that leaves as a molecule counts as lost only once it's in the gas. An H atom that splits off an arriving molecule on a metal is assumed not to return. The rate includes the wait for a molecule, so it can't exceed the collisions, and methods that all reach that limit may still differ on the barrier. Tunnelling, other conformers and a weakly bound molecule's free gliding are left out, so the spread isn't the whole error. These are single steps on an ideal face, and not rates of growth.", "celsius": [250, 400, 550], "pressures_Pa": {"precursor": 10, "inhibitor": 100, "co-reactant": 100}}, "surfaces": {"Mo(110)": {"is": "bare Mo(110)", "work_function_eV": {"r²SCAN+rVV10": 4.74}}, "Si₂N₂O": {"is": "amorphous Si₂N₂O with 1.7 NH₂, 3.4 OH and 3.4 NH per nm²", "note": "This is one patch of 1.2 nm² of one glass, whose sites differ from each other and from other patches'. Its top has tetrahedra that share an edge, which may be unusually reactive.", "slab's_band_edges_from_the_vacuum_eV": {"r²SCAN+rVV10": {"highest_filled": -5.58, "lowest_empty": -1.13}, "HSE06-D3(BJ)": {"highest_filled": -6.24, "lowest_empty": -1.03}}}}, "precursor_on_the_clean_surfaces": {"Mo(110)": {"cell": "1.12 nm², 64 atoms before the gas, 3×3 k-points and 510 eV", "doubts": ["Some of these results are doubtful; see the notes after them."], "whole_molecule": {"held_by": "4 bonds between its Mo and the face's Mo and 8 bonds between its Cl and the face's Mo", "shortest_distances_Å": {"its Mo to the face's Mo": 2.58, "its Cl to the face's Mo": 2.41}, "its_most_stretched_bond": "Mo–Cl, by 16%", "bader_charge_of_the_bound_molecule_e": -1.8, "binding_energy_eV": {"r²SCAN+rVV10": -6.78, "rev-vdW-DF2": -6.31, "optB88-vdW": -6.23, "spread": "0.55 eV (8%)"}, "vibrations": "calculated", "desorption": {"log10_prefactor_per_second_at_400_C": 17.4, "log10_rate_constant_per_second": {"r²SCAN+rVV10": [-46.6, -32.3, -23.3], "rev-vdW-DF2": [-42.0, -28.8, -20.4], "optB88-vdW": [-41.3, -28.2, -19.9], "spread": [5.3, 4.1, 3.4]}}}, "fastest_reaction_by_r²SCAN+rVV10_at_400_C": {"equation": "MoCl₅ → MoCl₄* + Cl*", "doubts": ["Some of these results are doubtful; see the notes after them."], "sort": "scission of its Mo–Cl bond", "bader_charge_of_the_gas's_atoms_at_its_end_e": -2.19, "reaction_energy_eV": {"r²SCAN+rVV10": -7.56, "rev-vdW-DF2": -6.98, "optB88-vdW": -6.85, "spread": "0.71 eV (9%)"}, "vibrations": "calculated", "notes_on_the_results": {"doubts": ["No barrier was found on the path to its product, so its rate is an upper limit."]}}, "log10_rate_of_the_fastest_reaction_per_site_per_second": {"r²SCAN+rVV10": [4.1, 4.1, 4.0], "rev-vdW-DF2": [4.1, 4.1, 4.0], "optB88-vdW": [4.1, 4.1, 4.0], "spread": [0.0, 0.0, 0.0]}, "notes_on_the_results": {"doubts": ["The search for poses also met a reacted state (MoCl₅ → MoCl₃* + Cl* + Cl*) at about -7.7 eV in r²SCAN+rVV10, below the bound molecule and every product on the surface that is given. No path to it is given, so the molecule may be held more firmly than these values and rates suggest."]}}, "Si₂N₂O": {"cell": "1.18 nm², 115 atoms before the gas, 1×1 k-points and 540 eV", "doubts": ["Some of these results are doubtful; see the notes after them."], "whole_molecule": {"held_by": "1 bond between its Mo and the face's O and 3 hydrogen bonds between its Cl and the face's H", "shortest_distances_Å": {"its Mo to the face's O": 1.85, "its Cl to the face's H": 2.13}, "its_most_stretched_bond": "Mo–Cl, by 7%", "bader_charge_of_the_bound_molecule_e": -0.43, "binding_energy_eV": {"r²SCAN+rVV10": -2.06, "rev-vdW-DF2": -1.83, "optB88-vdW": -2.07, "HSE06-D3(BJ)": -2.25, "spread": "0.42 eV (20%)"}, "vibrations": "calculated", "desorption": {"log10_prefactor_per_second_at_400_C": 18.7, "log10_rate_constant_per_second": {"r²SCAN+rVV10": [0.2, 4.3, 6.9], "rev-vdW-DF2": [2.3, 6.0, 8.3], "optB88-vdW": [0.1, 4.2, 6.9], "HSE06-D3(BJ)": [-1.6, 2.9, 5.8], "spread": [3.9, 3.1, 2.5]}}}, "fastest_reaction_by_r²SCAN+rVV10_at_400_C": {"equation": "O–H* + MoCl₅ → O–MoCl₄* + HCl", "doubts": ["Some of these results are doubtful; see the notes after them."], "sort": "exchange of its Cl with the face's O–H", "lengths_at_its_top_Å": {"O–H, parting": 4.22, "Mo–Cl, parting": 4.95, "Mo–O, forming": 1.79}, "barrier_eV": {"r²SCAN+rVV10": 1.2, "rev-vdW-DF2": 1.11, "optB88-vdW": 1.12, "HSE06-D3(BJ)": 1.16, "spread": "0.09 eV (7%)"}, "top_eV": {"r²SCAN+rVV10": -0.86, "rev-vdW-DF2": -0.72, "optB88-vdW": -0.94, "HSE06-D3(BJ)": -1.08, "spread": "0.36 eV (42%)"}, "reaction_energy_with_the_by_product_in_the_gas_eV": {"r²SCAN+rVV10": -0.78, "rev-vdW-DF2": -0.68, "optB88-vdW": -0.86, "HSE06-D3(BJ)": -1.07, "spread": "0.39 eV (50%)"}, "desorption_barrier_of_the_by_product_eV": {"r²SCAN+rVV10": 0.28, "rev-vdW-DF2": 0.23, "optB88-vdW": 0.28, "HSE06-D3(BJ)": 0.29, "spread": "0.06 eV (21%)"}, "vibrations": "calculated", "log10_prefactor_per_second_at_400_C": 14.5, "notes_on_the_results": {"doubts": ["Its saddle is very loose, or another motion's."]}}, "log10_rate_of_the_fastest_reaction_per_site_per_second": {"r²SCAN+rVV10": [3.5, 4.1, 4.0], "rev-vdW-DF2": [4.0, 4.0, 3.6], "optB88-vdW": [3.9, 4.1, 4.0], "HSE06-D3(BJ)": [3.7, 4.1, 4.0], "spread": [0.5, 0.1, 0.4]}, "other_reactions": [{"equation": "N–H* + MoCl₅ → N–MoCl₄* + HCl", "r²SCAN+rVV10": {"reaction_energy_with_the_by_product_in_the_gas_eV": -0.39}, "notes_on_the_results": {"doubts": ["At its path's end the HCl has given its proton to another atom, so its desorption energy includes its forming again."]}}], "notes_on_the_results": {"doubts": ["One of the face's protons moved to, or well towards, another atom under the bound molecule. The binding includes that, and no barrier to it was searched for."]}}}, "inhibitor_on_the_clean_surfaces": {"Mo(110)": {"cell": "1.12 nm², 64 atoms before the gas, 3×3 k-points and 510 eV", "whole_molecule": {"held_by": "10 bonds between its C and the face's Mo and 1 bond between its N and the face's Mo", "shortest_distances_Å": {"its C to the face's Mo": 2.2, "its N to the face's Mo": 2.3}, "its_most_stretched_bond": "C–C, by 5%", "bader_charge_of_the_bound_molecule_e": -0.97, "binding_energy_eV": {"r²SCAN+rVV10": -3.47, "rev-vdW-DF2": -3.16, "optB88-vdW": -2.94, "spread": "0.53 eV (15%)"}, "vibrations": "calculated", "desorption": {"log10_prefactor_per_second_at_400_C": 18.8, "log10_rate_constant_per_second": {"r²SCAN+rVV10": [-14.3, -6.9, -2.2], "rev-vdW-DF2": [-11.3, -4.6, -0.3], "optB88-vdW": [-9.2, -2.9, 1.0], "spread": [5.1, 4.0, 3.2]}}}, "fastest_reaction_by_r²SCAN+rVV10_at_400_C": {"equation": "aniline → NHPh* + H*, by N–H scission", "doubts": ["Some of these results are doubtful; see the notes after them."], "sort": "scission of its N–H bond", "lengths_at_its_top_Å": {"N–H, parting": 1.4}, "bader_charge_of_the_gas's_atoms_at_its_end_e": -1.69, "barrier_eV": {"r²SCAN+rVV10": 0.92, "rev-vdW-DF2": 0.9, "optB88-vdW": 0.92, "spread": "0.02 eV (2%)"}, "top_eV": {"r²SCAN+rVV10": -2.55, "rev-vdW-DF2": -2.26, "optB88-vdW": -2.02, "spread": "0.53 eV (21%)"}, "reaction_energy_eV": {"r²SCAN+rVV10": -3.72, "rev-vdW-DF2": -3.34, "optB88-vdW": -3.16, "spread": "0.56 eV (15%)"}, "vibrations": "calculated", "log10_prefactor_per_second_at_400_C": 13.5, "notes_on_the_results": {"doubts": ["By r²SCAN+rVV10 at 400 °C its H could return within a second, so its rate holds only if that H is carried off.", "Its reaction energy is that of a lower form of the product, to which no way was calculated."]}}, "log10_rate_of_the_fastest_reaction_per_site_per_second": {"r²SCAN+rVV10": [5.3, 5.3, 5.3], "rev-vdW-DF2": [5.3, 5.3, 5.3], "optB88-vdW": [5.3, 5.3, 5.3], "spread": [0.0, 0.0, 0.0]}, "other_reactions": [{"equation": "aniline → C₆H₆N* + H*, by C–H scission", "r²SCAN+rVV10": {"reaction_energy_eV": -3.48}}]}, "Si₂N₂O": {"cell": "1.18 nm², 115 atoms before the gas, 1×1 k-points and 540 eV", "whole_molecule": {"held_by": "1 hydrogen bond between its H and the face's N", "shortest_distances_Å": {"its H to the face's N": 2.06}, "bader_charge_of_the_bound_molecule_e": 0.02, "binding_energy_eV": {"r²SCAN+rVV10": -0.84, "rev-vdW-DF2": -0.75, "optB88-vdW": -0.92, "HSE06-D3(BJ)": -0.91, "ωB97M-V": -0.84, "spread": "0.17 eV (20%)"}, "vibrations": "calculated", "desorption": {"log10_prefactor_per_second_at_400_C": 16.9, "log10_rate_constant_per_second": {"r²SCAN+rVV10": [10.2, 11.7, 12.6], "rev-vdW-DF2": [11.0, 12.4, 13.2], "optB88-vdW": [9.4, 11.1, 12.1], "HSE06-D3(BJ)": [9.5, 11.2, 12.2], "ωB97M-V": [10.2, 11.7, 12.6], "spread": [1.6, 1.3, 1.1]}}}, "fastest_reaction_by_r²SCAN+rVV10_at_400_C": {"equation": "NH₂* + aniline → NHPh* + NH₃", "doubts": ["Some of these results are doubtful; see the notes after them."], "sort": "condensation of its N–H with the face's N–H group", "lengths_at_its_top_Å": {"N–H, parting": 1.25, "H–N, forming": 1.36, "Si–N, forming": 1.89}, "barrier_eV": {"r²SCAN+rVV10": 1.6, "rev-vdW-DF2": 1.57, "optB88-vdW": 1.64, "HSE06-D3(BJ)": 1.65, "ωB97M-V": 1.66, "spread": "0.09 eV (6%)"}, "top_eV": {"r²SCAN+rVV10": 0.76, "rev-vdW-DF2": 0.82, "optB88-vdW": 0.72, "HSE06-D3(BJ)": 0.75, "ωB97M-V": 0.82, "spread": "0.10 eV (13%)"}, "reaction_energy_with_the_by_product_in_the_gas_eV": {"r²SCAN+rVV10": -0.23, "rev-vdW-DF2": -0.18, "optB88-vdW": -0.29, "HSE06-D3(BJ)": -0.28, "ωB97M-V": -0.28, "spread": "0.11 eV (48%)"}, "desorption_barrier_of_the_by_product_eV": {"r²SCAN+rVV10": 0.4, "rev-vdW-DF2": 0.38, "optB88-vdW": 0.43, "HSE06-D3(BJ)": 0.4, "ωB97M-V": 0.4, "spread": "0.05 eV (12%)"}, "vibrations": "calculated", "log10_prefactor_per_second_at_400_C": 11.4, "notes_on_the_results": {"doubts": ["Another proposed path, which might be lower, came to nothing in DFT."]}}, "log10_rate_of_the_fastest_reaction_per_site_per_second": {"r²SCAN+rVV10": [-8.0, -6.3, -5.2], "rev-vdW-DF2": [-8.0, -6.7, -5.4], "optB88-vdW": [-7.2, -5.8, -4.7], "HSE06-D3(BJ)": [-7.8, -6.2, -5.1], "ωB97M-V": [-8.5, -6.8, -5.6], "spread": [1.3, 1.0, 0.9]}, "other_reactions": [{"equation": "aniline → NHPh* + H*, by N–H scission, opening one of the face's Si–N bonds", "r²SCAN+rVV10": {"reaction_energy_eV": -0.77}, "notes_on_the_results": {"doubts": ["At 400 °C its product mostly falls back."]}}, {"equation": "OH* + aniline → NHPh* + H₂O", "r²SCAN+rVV10": {"top_eV": 0.93, "reaction_energy_with_the_by_product_in_the_gas_eV": 0.13}}]}}, "inhibitor_layers": {"Mo(110)": {"form": "a layer of C₆H₆N from aniline, held by N–Mo and C–Mo bonds (aniline → C₆H₆N* + ½ H₂)", "molecules_in_the_cell": 4, "molecules_per_nm2": 2.6, "height_Å": 2.8, "bonds_to_the_face": {"N–Mo": {"for_each_molecule": 2.2, "mean_Å": 2.29}, "C–Mo": {"for_each_molecule": 9.5, "mean_Å": 2.43}}, "share_of_the_face_hidden_from_above": 0.93, "widest_opening_from_above_Å": 1.1, "widest_opening_with_one_missing_Å": 4.7, "energy_of_adding_the_first_eV": {"r²SCAN+rVV10": -3.3, "rev-vdW-DF2": -3.06, "optB88-vdW": -2.84, "spread": "0.46 eV (14%)"}, "loss_by_H₂": {"equation": "C₆H₆N* + H₂ → aniline + H*", "doubts": ["Some of these results are doubtful; see the notes after them."], "top_eV": {"r²SCAN+rVV10": 1.12, "rev-vdW-DF2": 1.14, "optB88-vdW": 1.23, "spread": "0.11 eV (10%)"}, "note": "In r²SCAN+rVV10 its top is crossed far faster than this, and the rate is set by the escape of what leaves.", "reaction_energy_with_the_by_product_adsorbed_eV": {"r²SCAN+rVV10": -0.27, "rev-vdW-DF2": -0.11, "optB88-vdW": -0.04, "spread": "0.23 eV (85%)"}, "reaction_energy_with_the_by_product_in_the_gas_eV": {"r²SCAN+rVV10": 2.42, "rev-vdW-DF2": 2.2, "optB88-vdW": 2.02, "spread": "0.40 eV (17%)"}, "the_same_with_the_product_settled_to_a_lower_form_which_the_rates_do_not_use_eV": {"r²SCAN+rVV10": 2.03, "rev-vdW-DF2": 1.83, "optB88-vdW": 1.66, "spread": "0.37 eV (18%)"}, "vibrations": "calculated", "notes_on_the_results": {"doubts": ["A stretch of its way has no located saddle, and a higher one may lie there.", "One of its bonds parts where no saddle was located, so its saddle is that of another stage.", "The layer is crowded, in that its weakest molecule gains 0.5 eV less than a lone one in r²SCAN+rVV10. Any one molecule's loss can relieve that, so a fast loss may only thin the layer."]}}}, "Si₂N₂O": {"no_layer": "No layer was built, since by r²SCAN+rVV10 the whole molecule leaves within a second even at 100 °C, and no reaction that was found would leave a lasting product within an hour at 1 kPa and up to 400 °C."}}, "precursor_on_a_full_layer": {"Mo(110)": {"cell": "1.54 nm², with 140 atoms in the slab and its layer, 2×2 k-points and a cutoff of 510 eV", "doubts": ["Some of these results are doubtful; see the notes after them."], "whole_molecule": {"held_by": "the charge that it has traded with the surface, with hydrogen bonding of its Cl to an inhibitor's H", "shortest_distances_Å": {"its Cl to an inhibitor's H": 2.27}, "bader_charge_of_the_bound_molecule_e": -0.88, "binding_energy_eV": {"r²SCAN+rVV10": -2.32, "rev-vdW-DF2": -1.84, "optB88-vdW": -2.09, "spread": "0.48 eV (21%)"}, "vibrations": "estimated", "desorption": {"log10_prefactor_per_second_at_400_C": 16.8, "log10_rate_constant_per_second": {"r²SCAN+rVV10": [-4.1, 0.6, 3.5], "rev-vdW-DF2": [0.5, 4.1, 6.4], "optB88-vdW": [-2.0, 2.3, 4.9], "spread": [4.6, 3.5, 2.9]}}}, "fastest_reaction_by_r²SCAN+rVV10_at_400_C": {"equation": "[C₆H₅N]H* + MoCl₅ → [C₆H₅N]MoCl₄* + HCl, where the inhibitor's group is in square brackets", "sort": "an attack at the inhibitor's own N–H", "lengths_at_its_top_Å": {"N–H, parting": 1.53, "H–Cl, forming": 1.43, "Mo–N, forming": 1.88}, "barrier_eV": {"r²SCAN+rVV10": 1.76, "rev-vdW-DF2": 1.5, "optB88-vdW": 1.49, "spread": "0.27 eV (15%)"}, "reaction_energy_with_the_by_product_in_the_gas_eV": {"r²SCAN+rVV10": -0.73, "rev-vdW-DF2": -0.54, "optB88-vdW": -0.74, "spread": "0.20 eV (27%)"}, "desorption_barrier_of_the_by_product_eV": {"r²SCAN+rVV10": 0.6, "rev-vdW-DF2": 0.57, "optB88-vdW": 0.63, "spread": "0.06 eV (10%)"}, "vibrations": "estimated", "log10_prefactor_per_second_at_400_C": 12.0}, "note_on_the_rates": "They take the molecule to wait as the bound ion, whose coverage isn't known. An empty site's rate, which is an upper limit, has a log10 of 2.3 at 400 °C in r²SCAN+rVV10.", "log10_rate_of_the_fastest_reaction_per_site_per_second": {"r²SCAN+rVV10": [-1.2, 1.1], "rev-vdW-DF2": [-2.4, 0.5, 0.4], "optB88-vdW": [-2.3, 0.9, 2.0]}, "notes_on_the_results": {"doubts": ["The bound precursor is partly or wholly an ion, with no bond to the face or the layer. Such ions repel, so this binding holds only for about one to a cell, and doesn't show that they would fill the sites. No hybrid checked that transfer of charge, which semilocal functionals tend to overstate."]}}}, "precursor_on_a_layer_with_one_molecule_missing": {"Mo(110)": {"cell": "1.54 nm², with 127 atoms in the slab and its layer, 2×2 k-points and a cutoff of 510 eV", "not_searched": ["No further reaction was searched, since in the learned potential the precursor reacts freely with the face itself."], "whole_molecule": {"held_by": "bonding of its Mo to the face's Mo and bonding of its Cl to the face's Mo", "shortest_distances_Å": {"its Cl to the face's Mo": 2.48, "its Mo to the face's Mo": 2.53}, "height_of_its_Mo_above_the_undisturbed_layer's_highest_heavy_atom_Å": -0.2, "bader_charge_of_the_bound_molecule_e": -2.05, "binding_energy_eV": {"r²SCAN+rVV10": -6.45, "rev-vdW-DF2": -5.9, "optB88-vdW": -5.85, "spread": "0.60 eV (9%)"}, "vibrations": "estimated", "desorption": {"log10_prefactor_per_second_at_400_C": 18.1, "log10_rate_constant_per_second": {"r²SCAN+rVV10": [-42.8, -29.2, -20.6], "rev-vdW-DF2": [-37.5, -25.1, -17.2], "optB88-vdW": [-37.0, -24.7, -16.9], "spread": [5.8, 4.5, 3.7]}}}, "fastest_reaction_by_r²SCAN+rVV10_at_400_C": {"equation": "MoCl₅ → MoCl₄* + Cl*", "doubts": ["Some of these results are doubtful; see the notes after them."], "sort": "scission of its Mo–Cl bond", "reaction_energy_eV": {"r²SCAN+rVV10": -6.49, "rev-vdW-DF2": -5.87, "optB88-vdW": -5.77, "spread": "0.72 eV (11%)"}, "vibrations": "from the clean face and estimated", "notes_on_the_results": {"doubts": ["No barrier was found on the path to its product, so its rate is an upper limit.", "That nothing hinders its way from the gas is the learned potential's finding alone."]}}, "log10_rate_of_the_fastest_reaction_per_site_per_second": {"r²SCAN+rVV10": [4.1, 4.1, 4.0], "rev-vdW-DF2": [4.1, 4.1, 4.0], "optB88-vdW": [4.1, 4.1, 4.0], "spread": [0.0, 0.0, 0.0]}}}, "comparison": {"about": "These are calculated steps on ideal slabs, and no forecast of whether or where a film grows, even where the methods agree. A rule that we built on such steps called 22 of 50 published cases of selective deposition rightly (44%), where always saying “no selectivity” gets 25. What follows comes from the same states as the rates above. The precursor's uptake is how often an empty site gains it for at least a second. Where the bound molecule stays that long, every collision is assumed to count, less any that a calculated saddle before that state turns back. Otherwise it's the collisions times the chance of its likeliest reaction that leaves its central atom there. It has a range where a product can fall back or carry that atom off, or where the whole molecule, if it ignored its neighbours, would fill most sites but leaves within a second, as the further step that uses that state up takes a second or no time. Where r²SCAN+rVV10 has a by-product leave within that second, its calculated exit is the further step, and gives no range. By our own criterion the inhibitor stays where a lone molecule takes the layer's form within 100 s at 100 Pa, and then can't return to the gas within a second. A form that loses an H to a metal, or an acidic one to a bare metallic nitride's N or a metal's adsorbed O (whose hop to the metal is assumed), stays instead unless it's over 0.2 eV uphill in free energy, with that H adsorbed or gone as H₂ at 0.1 Pa, and always where we lack the H's energy. The layer is then taken to be complete, unless heat removes one of its molecules, or takes one over the top of a scission on a metal (other than a β hydrogen's), within a second, which may only thin it, and the precursor then has no rate. Nor has it where a form that wouldn't last crosses such a top, or loses one of two fragments other than H, sooner than it returns to the gas. Otherwise, where no form stays the surface is taken to be clean, though a few molecules may still break there, and where only another form does, whose layer wasn't calculated, the precursor has no rate. A layer is full by our own cut-off on what a further molecule gains, and a missing molecule's site is as it was before the inhibitor came. Further bonds, cross-links and reactions of a molecule's leftover ligands are left out, and only a few sorts of loss were searched. A form that has given off a by-product is assumed not to return, though on a hydroxylated oxide it might, by taking a neighbouring OH's proton.", "the_inhibitor's_fate": {"Mo(110)": {"note": "These leave out its decomposition, which has no calculated rate.", "r²SCAN+rVV10": ["stays unless it decomposes", "stays unless it decomposes", "stays unless it decomposes"], "rev-vdW-DF2": ["stays unless it decomposes", "stays unless it decomposes", "stays unless it decomposes"], "optB88-vdW": ["stays unless it decomposes", "stays unless it decomposes", "stays unless it decomposes"]}, "Si₂N₂O": {"r²SCAN+rVV10": ["reacts too slowly to stay", "reacts too slowly to stay", "reacts too slowly to stay"], "rev-vdW-DF2": ["reacts too slowly to stay", "reacts too slowly to stay", "reacts too slowly to stay"], "optB88-vdW": ["reacts too slowly to stay", "reacts too slowly to stay", "reacts too slowly to stay"], "HSE06-D3(BJ)": ["reacts too slowly to stay", "reacts too slowly to stay", "reacts too slowly to stay"], "ωB97M-V": ["reacts too slowly to stay", "reacts too slowly to stay", "reacts too slowly to stay"]}}, "log10_of_the_precursor's_uptake_on_Mo(110)_over_that_on_Si₂N₂O": {"without the inhibitor": {"r²SCAN+rVV10": [0.0, 0.0, 0.1], "rev-vdW-DF2": [0.0, 0.1, 0.4], "optB88-vdW": [0.0, 0.0, 0.0], "spread": [0.0, 0.1, 0.4]}}, "at_400_C": {"the inhibitor": "By r²SCAN+rVV10, on Mo(110) the inhibitor stays unless it decomposes, and on Si₂N₂O it reacts too slowly to stay. On Mo(110) no rate is given for the layer's loss by heat. The film's own surface is like Mo(110), so in this model further doses of the inhibitor would fare on the film as they do there.", "without the inhibitor": "By r²SCAN+rVV10, on Mo(110) the precursor binds by 6.8 eV and stays, and is assumed to be taken up at every collision, which is an upper limit, as any barrier on its way in is left out. On Si₂N₂O the precursor is taken up by reacting (O–H* + MoCl₅ → O–MoCl₄* + HCl), at about 10^4 s⁻¹. Its calculated uptake is within tenfold on the two by all 3 methods. It's over 1 s⁻¹ on both by all 3 methods."}}, "run_times": {"about": "Measured hours of all the calculations that this pair draws on, most of which other records share. A card is a GPU.", "programs": ["dft", "dft", "PET-MAD-S 1.6.0", "simple-dftd3 1.7"], "r²SCAN+rVV10": {"core_hours": 1160.29, "card_hours": 0.94}, "rev-vdW-DF2": {"core_hours": 109.9}, "optB88-vdW": {"core_hours": 106.42}, "HSE06-D3(BJ)": {"core_hours": 38.39, "card_hours": 0.01}, "ωB97M-V": {"core_hours": 57.77}, "searches, and other runs": {"core_hours": 337.23, "card_hours": 0.31}}}